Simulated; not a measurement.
{"formula": "LiCuSbO4", "space_group": "Imma", "property": "electric field gradients and quadrupole couplings", "method": {"name": "r²SCAN+U (U = 3 eV on Cu)", "program": "dft", "known_error": "In our tests on 74 crystals, none a known magnet or with a U, 83 quadrupole couplings lay typically 10% from the measured ones, but small ones can be far off, and in four salts with nearly degenerate d orbitals Fe's Mössbauer splittings were mostly 1.6 to 3 times too large."}, "notes": ["The gradients are for atoms at rest. Vzz is the tensor's principal value of largest size. A coupling is the size of eQVzz/h, for the isotope's tabulated quadrupole moment Q (Stone, IAEA, INDC(NDS)-0833, 2021). A site's number counts its element's sites in the structure's order.", "Spin–orbit coupling is left out, which can move the gradients at and beside Sb. In our tests it moved some heavy elements' by next to nothing, and Bi's in Bi₂Se₃ by over half.", "The gradients are those of the magnetic state, whose order, uneven filling of the orbitals or slight distortion can give a site a gradient or an asymmetry that the structure's symmetry forbids. Where it makes a site's atoms differ, the largest is given. An NQR line leaves out the hyperfine field of that order, which would split it.", "The remaining notes are on the crystal's structure and ground state.", "In our tests on ten oxides and oxychlorides of divalent Cu, the gap in r²SCAN with a U missed measured ones by 0.4 eV on average, and was from 1.0 too narrow to 0.4 too wide.", "r²SCAN+U can choose the wrong magnetic order, or give one to a crystal that really has none."], "caution": "Some of these results are doubtful; see the notes after them.", "structure": {"cell": {"a": 5.74, "b": 6.044, "c": 9.181}, "sites": [["Li", "4e", 0, 0.25, 0.6555], ["Cu", "4c", 0.25, 0.25, 0.25], ["Sb", "4a", 0, 0, 0], ["O", "8h", 0, 0.0284, 0.2149], ["O", "8i", 0.2315, 0.25, 0.987]], "relaxed_in": "r²SCAN+U (U = 3 eV on Cu)", "starting_structure": "a calculated one from the Materials Project"}, "values": {"sites": {"Li": {"Vzz_1e21_V_per_m2": -0.053, "asymmetry": 0.49, "isotope": "7Li", "quadrupole_coupling_size_MHz": 0.051, "highest_NQR_line_MHz": 0.027}, "Cu": {"Vzz_1e21_V_per_m2": -15.1, "asymmetry": 0.1, "Vzz_axis": "at 89° to its shortest bond (to O)", "isotope": "63Cu", "quadrupole_coupling_size_MHz": 80.3, "highest_NQR_line_MHz": 40.2}, "Sb": {"Vzz_1e21_V_per_m2": 10.0, "asymmetry": 0.57, "isotope": "121Sb", "quadrupole_coupling_size_MHz": 132, "highest_NQR_line_MHz": 37.4}, "O1": {"Vzz_1e21_V_per_m2": 6.49, "asymmetry": 0.39, "isotope": "17O", "quadrupole_coupling_size_MHz": 4.02, "highest_NQR_line_MHz": 1.17}, "O2": {"Vzz_1e21_V_per_m2": -8.4, "asymmetry": 0.92, "isotope": "17O", "quadrupole_coupling_size_MHz": 5.2, "highest_NQR_line_MHz": 1.39}}}, "ground_state": {"method": "r²SCAN+U", "program": "dft", "energy_above_hull_meV_per_atom": 26, "magnetic_order": "ferromagnetic", "kind_of_order_is_decided_in_this_method": false}, "notes_on_the_results": {"notes": ["Among the atoms of Cu, Vzz lies along 2 different directions.", "By Löwdin's projections, Cu's d orbitals hold 9.29 electrons, and dxy + dx²−y² − (dxz + dyz)/2 − dz² is −0.64, with z along the axis of Vzz. These counts move charge from anions to cations, so they compare only between sites with like neighbours, and to about 0.03 electron. A positive imbalance makes Vzz more positive, but uneven p orbitals, which aren't counted, often outweigh it.", "Where the asymmetry is near 1, Vzz's sign and axis say little.", "The remaining notes are on the crystal's structure and ground state.", "Another structure of this formula, one from the Materials Project in space group Cmc2_1, lies 18 meV per atom below the crystal.", "The magnetic order is undecided, since the lowest states are too close to rank with confidence.", "The electrons with a U may settle in several states, and this is the lowest that a search found in this cell."]}, "run_times": {"this_property": ["r²SCAN+U single point with electric field gradients (14 atoms, 256 k-points, spin-polarised): 17 s on 16 vCPUs (Intel Xeon).", "r²SCAN+U single point (14 atoms, 256 k-points, spin-polarised): 28 s on 16 vCPUs (Intel Xeon).", "Together these used 12 vCPU-minutes."]}}